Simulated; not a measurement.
{"formula": "AuInSe2", "space_group": "C2", "property": "relaxed structure and formation energy", "method": {"name": "r²SCAN+rVV10", "program": "our DFT code"}, "notes": ["A learned potential took the relaxation's first steps, and DFT finished it. No distortion of lower symmetry was looked for, except any that an order of spins or orbitals brings, so the crystal may be unstable against one.", "The values with spin–orbit coupling rest on a further run, with no atom moved. All the others leave it out. In our tests on six compounds, our DFT code and VASP differed by 0.01 eV per atom on average in the coupling's effect on the formation energy.", "The hull is built from a list of measured and predicted phases of these elements, in the same method. Most of those were relaxed by a learned potential and then loosely by DFT, which in a few left the potential's cell as it was.", "In our tests the cohesive energies of 22 transition metals missed by 0.4 eV per atom on average, and a compound carries its elements' errors in proportion.", "The formation energy is relative to fcc Au, fcc In and trigonal Se.", "The gap in r²SCAN+rVV10 is typically 20 to 30% too narrow, by our tests."], "values": {"formation_energy_eV_per_atom": -0.379, "energy_above_hull_meV_per_atom": 64, "cohesive_energy_eV_per_atom": 3.34, "band_gap_eV": 1.76, "gap_is_direct": false, "least_direct_gap_eV": 1.99, "density_g_per_cm3": 7.42, "volume_Å3_per_atom": 26.28, "magnetic_order": "none", "formation_energy_with_spin_orbit_eV_per_atom": -0.364, "band_gap_with_spin_orbit_eV": 1.7, "least_direct_gap_with_spin_orbit_eV": 1.93, "dimensions_of_bonding": 3, "is_polar": true, "nearest_neighbours_Å": {"Au–Se": 2.42, "In–Se": 2.59}, "neighbours": {"Au": "4 Se (2 at 2.42 and 2 at 3.37 Å, the nearest two 161° apart) [AuSe₄, with angles of 66, 89, 107 and 161°; 2 more Se at 3.77 Å]", "In": "4 Se (2 at 2.59 and 2 at 2.66 Å) [InSe₄, with angles of 85, 103, 120 and 122°]", "Se": "2 Au at 2.42 and 3.37 Å and 2 In at 2.59 and 2.66 Å"}, "shortest_distances_of_other_pairs_Å": {"Au–In": 3.61}, "lowest_mixture_of_other_formulas": [{"formula": "In2Se3", "space_group": "I4_1/amd", "share_of_atoms": 0.625, "formation_energy_eV_per_atom": -0.674, "structure_is_by_analogy": true}, {"formula": "AuSe", "space_group": "C2/m", "share_of_atoms": 0.25, "formation_energy_eV_per_atom": -0.088, "structure_is_from": "the Materials Project"}, {"formula": "Au", "share_of_atoms": 0.125}], "energy_above_that_mixture_meV_per_atom": 64}, "structure": {"cell": {"a": 5.088, "b": 6.443, "c": 6.415, "beta": 91.48}, "sites": [["Au", "2a", 0, 0, 0], ["In", "2b", 0, 0.7433, 0.5], ["Se", "4c", 0.1688, 0.4384, 0.2577]], "relaxed_in": "r²SCAN+rVV10", "before_relaxation": {"source": "a calculated one from the Alexandria database", "space_group": "C2", "cell": {"a": 5.687, "b": 6.373, "c": 6.251, "beta": 90.45}, "sites": [["Au", "2a", 0, 0, 0], ["In", "2b", 0, 0.718, 0.5], ["Se", "4c", 0.1891, 0.4113, 0.2554]]}}, "notes_on_the_results": {"notes": ["Through its 4 Se, Au shares corners with 4 Au (Au–Se–Au 89°) and 8 In. Through its 4 Se, In shares corners with 8 Au and 4 In (In–Se–In 103°).", "Another structure of this formula, one from OQMD in space group I-42m, lies 49 meV per atom below the crystal. That structure has a formation energy of −0.428 eV per atom and 27.8 Å³ per atom, and is listed with 8 atoms in its primitive cell. On its own mesh of k-points, that structure's gap is 1.8 eV in r²SCAN+rVV10.", "No moments survive from a start with parallel spins.", "The band gap is indirect, from the zone-boundary point k = (0, 0, 0.5) to a point near k = (0.06, 0, 0.04). The least direct gap lies at a point near k = (0.06, 0, 0.04). Here k is in the reciprocal axes of the conventional cell."], "on_the_method": {"known_error": "On compounds with a large volume per atom in our tests, it missed measured formation enthalpies by 0.06 eV per atom and volumes by 1.7% on average. Its competing phases and elements may have used any of our builds. Put on one zero, their energies agreed within 0.13 meV per atom in nine of ten, but about one magnetic run in fifty ended in another state."}}, "run_times": {"relaxation_and_ground_state": ["The learned potential PET-MAD, first guess at the structure, which DFT may not use (4 atoms): 12 s on 4 vCPUs (AMD EPYC).", "Our DFT code, r²SCAN+rVV10 single point, 3 runs (4 atoms): from 7 s (63 k-points) to 18 s (96 k-points, spin-polarised) on 4 vCPUs (Intel Xeon), summing to 42 s.", "Our DFT code, r²SCAN+rVV10 relaxation, 2 runs (4 atoms, 96 k-points): 10 s (2 steps) and 24 s (10 steps) on 4 vCPUs (Intel Xeon).", "Our DFT code, r²SCAN+rVV10 single point with band energies, 3 runs (4 atoms, 96 k-points): from 10 s (bands at 26 k-points) to 18 s (bands at 161 k-points) on 4 vCPUs (Intel Xeon), summing to 39 s.", "Our DFT code, r²SCAN+rVV10+SOC single point with band energies (4 atoms, 63 k-points, bands at 12 k-points): 13 s on 4 vCPUs (Intel Xeon).", "Together these used 9.3 vCPU-minutes."]}}